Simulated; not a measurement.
{"formula": "Cu15AuZn4", "space_group": "P4/mmm", "property": "Bader charges", "method": {"name": "r²SCAN, with Bader's analysis of the density", "program": "our DFT code", "known_error": "In our tests on over 100 crystals, our DFT code's and VASP's mean charges of an element differed by 0.01 e in the median, and by about 0.3 e at most, in perchlorates, where our DFT code's match a calculation with all the electrons."}, "notes": ["Sites are numbered by element in the order of the structure's list, and are given only where an element's atoms differ by 0.05 e or more.", "A Bader charge is not an oxidation state: in a salt it's usually smaller, and in an alloy it also counts how the atoms share the space.", "Our own script averages the atoms' charges, and gives any maximum of the density on a bond between two like atoms of a non-metal or metalloid to those atoms.", "Electrons between the atoms, as in an electride, count as an atom's unless the density has a maximum there.", "The values leave out spin–orbit coupling."], "values": {"mean_charges_e": {"Cu": -0.02, "Au": -0.6, "Zn": 0.23}, "charges_of_unlike_sites_e": {"Cu1": 0.21, "Cu2": -0.08, "Cu3": -0.07, "Cu4": -0.07, "Cu5": 0.05, "Cu6": -0.08}, "mean_basin_volumes_Å3": {"Cu": 11.9, "Au": 17.9, "Zn": 11.7}}, "structure": {"cell": {"a": 3.656, "c": 18.172}, "sites": [["Cu", "1a", 0, 0, 0], ["Cu", "2e", 0, 0.5, 0.5], ["Cu", "2g", 0, 0, 0.2053], ["Cu", "2g", 0, 0, 0.4019], ["Cu", "4i", 0, 0.5, 0.1063], ["Cu", "4i", 0, 0.5, 0.3032], ["Au", "1c", 0.5, 0.5, 0], ["Zn", "2h", 0.5, 0.5, 0.2039], ["Zn", "2h", 0.5, 0.5, 0.4014]], "relaxed_in": "r²SCAN", "starting_structure": "a calculated one from the Alexandria database"}, "ground_state": {"method": "r²SCAN", "program": "our DFT code", "energy_above_hull_meV_per_atom": 5, "magnetic_order": "none"}, "run_times": {"this_property": ["Our DFT code, r²SCAN single point with Bader charges (20 atoms, 900 k-points): 39 s on 16 vCPUs (Intel Xeon)."]}}